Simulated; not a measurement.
{"series": "Ions by the loss of F from SiMe₄₋ₙFₙ, in the gas", "what_changes": "the number of Me ligands that F replaces, n", "about": "These values are gathered from the members' own records, and the series may have further members that aren't given here. A pair of members is compared in the methods that have both. The methods disagree on it if two put it in opposite orders, each by more than any stated margin, and it's otherwise too close to tell if one is within that margin. Signs are counted likewise. A percentage is null where the mean size is within the margin. Agreement between methods doesn't show that they're right.", "quantities": [{"quantity": "the threshold at 0 K of dissociative attachment, with the electron on what is lost, in eV", "methods_and_checks": ["A threshold is the least energy that an electron has to bring for the parts at rest, with no barrier or resonance calculated, and a negative one means that the step gives out energy. Single points in PySCF, in a triple-zeta basis with diffuse functions (quadruple zeta for CCSD(T)), on ωB97X-D3(BJ) structures, with a shared spin–orbit shift and, unless the value is vertical, zero-point energy. A member may never have been made. Each ion has the lowest form that any start reached. Other isomers weren't searched for, and may lie lower. Thresholds of attachment aren't checked against measurements."], "members": [{"member": "e⁻ + SiMe3F → SiMe3 + F⁻", "ωB97M-V": 3.59, "PBE0-D3(BJ)": 3.39, "r²SCAN-D4": 3.43, "B2GP-PLYP-D3(BJ)": 3.46, "CCSD(T)": 3.55}, {"member": "e⁻ + SiMe2F2 → SiMe2F + F⁻", "ωB97M-V": 3.72, "PBE0-D3(BJ)": 3.53, "r²SCAN-D4": 3.57, "B2GP-PLYP-D3(BJ)": 3.6, "CCSD(T)": 3.71}, {"member": "e⁻ + SiMeF3 → SiMeF2 + F⁻", "ωB97M-V": 3.74, "PBE0-D3(BJ)": 3.56, "r²SCAN-D4": 3.61, "B2GP-PLYP-D3(BJ)": 3.64, "CCSD(T)": 3.77}, {"member": "e⁻ + SiF4 → SiF3 + F⁻", "ωB97M-V": 3.68, "PBE0-D3(BJ)": 3.52, "r²SCAN-D4": 3.56, "B2GP-PLYP-D3(BJ)": 3.59, "CCSD(T)": 3.75}], "agreement": {"margin": 0.05, "all methods": {"on_each_member's_sign": {"agree": 4, "disagree": 0}, "on_each_pair's_order": {"agree": 3, "disagree": 0, "too_close_to_tell": 3}}, "PBE0-D3(BJ) against ωB97M-V": {"on_each_member's_sign": {"agree": 4, "disagree": 0}, "on_each_pair's_order": {"agree": 3, "disagree": 0, "too_close_to_tell": 3}, "mean_difference": -0.183, "mean_absolute_difference_as_percent_of_the_mean_size": 5.0, "mean_absolute_difference_in_changes_between_members_as_percent_of_their_mean_size": 26.5}, "r²SCAN-D4 against ωB97M-V": {"on_each_member's_sign": {"agree": 4, "disagree": 0}, "on_each_pair's_order": {"agree": 3, "disagree": 0, "too_close_to_tell": 3}, "mean_difference": -0.14, "mean_absolute_difference_as_percent_of_the_mean_size": 3.8, "mean_absolute_difference_in_changes_between_members_as_percent_of_their_mean_size": 28.6}, "B2GP-PLYP-D3(BJ) against ωB97M-V": {"on_each_member's_sign": {"agree": 4, "disagree": 0}, "on_each_pair's_order": {"agree": 3, "disagree": 0, "too_close_to_tell": 3}, "mean_difference": -0.11, "mean_absolute_difference_as_percent_of_the_mean_size": 3.0, "mean_absolute_difference_in_changes_between_members_as_percent_of_their_mean_size": 28.6}, "CCSD(T) against ωB97M-V": {"on_each_member's_sign": {"agree": 4, "disagree": 0}, "on_each_pair's_order": {"agree": 3, "disagree": 0, "too_close_to_tell": 3}, "mean_difference": 0.0125, "mean_absolute_difference_as_percent_of_the_mean_size": 1.0, "mean_absolute_difference_in_changes_between_members_as_percent_of_their_mean_size": 75.5}}}, {"quantity": "the threshold at 0 K of dissociative ionisation, in eV", "methods_and_checks": ["A threshold is the least energy that an electron has to bring for the parts at rest, with no barrier or resonance calculated, and a negative one means that the step gives out energy. Single points in PySCF, in a triple-zeta basis with diffuse functions (quadruple zeta for CCSD(T)), on ωB97X-D3(BJ) structures, with a shared spin–orbit shift and, unless the value is vertical, zero-point energy. A member may never have been made. Each ion has the lowest form that any start reached. Other isomers weren't searched for, and may lie lower. The check that follows covers only the members that are marked as within it. On 16 measured thresholds of dissociative ionisation (of halomethanes, three hydrides and three carbonyls), ωB97M-V is off by a mean of 0.25 eV (2.1%), which passes the limit of 3% that was set beforehand, as do its trends."], "members": [{"member": "e⁻ + SiMe3F → SiMe3⁺ + F + 2 e⁻", "ωB97M-V": 12.98, "PBE0-D3(BJ)": 12.84, "r²SCAN-D4": 13.01, "B2GP-PLYP-D3(BJ)": 12.98, "CCSD(T)": 13.15}, {"member": "e⁻ + SiMe2F2 → SiMe2F⁺ + F + 2 e⁻", "ωB97M-V": 13.65, "PBE0-D3(BJ)": 13.55, "r²SCAN-D4": 13.7, "B2GP-PLYP-D3(BJ)": 13.67, "CCSD(T)": 13.83}, {"member": "e⁻ + SiMeF3 → SiMeF2⁺ + F + 2 e⁻", "ωB97M-V": 14.6, "PBE0-D3(BJ)": 14.53, "r²SCAN-D4": 14.67, "B2GP-PLYP-D3(BJ)": 14.63, "CCSD(T)": 14.77}, {"member": "e⁻ + SiF4 → SiF3⁺ + F + 2 e⁻", "ωB97M-V": 16.02, "PBE0-D3(BJ)": 15.98, "r²SCAN-D4": 16.09, "B2GP-PLYP-D3(BJ)": 16.06, "CCSD(T)": 16.17}], "agreement": {"margin": 0.05, "all methods": {"on_each_member's_sign": {"agree": 4, "disagree": 0}, "on_each_pair's_order": {"agree": 6, "disagree": 0}}, "PBE0-D3(BJ) against ωB97M-V": {"on_each_member's_sign": {"agree": 4, "disagree": 0}, "on_each_pair's_order": {"agree": 6, "disagree": 0}, "mean_difference": -0.0875, "mean_absolute_difference_as_percent_of_the_mean_size": 0.6, "mean_absolute_difference_in_changes_between_members_as_percent_of_their_mean_size": 3.3}, "r²SCAN-D4 against ωB97M-V": {"on_each_member's_sign": {"agree": 4, "disagree": 0}, "on_each_pair's_order": {"agree": 6, "disagree": 0}, "mean_difference": 0.055, "mean_absolute_difference_as_percent_of_the_mean_size": 0.4, "mean_absolute_difference_in_changes_between_members_as_percent_of_their_mean_size": 1.4}, "B2GP-PLYP-D3(BJ) against ωB97M-V": {"on_each_member's_sign": {"agree": 4, "disagree": 0}, "on_each_pair's_order": {"agree": 6, "disagree": 0}, "mean_difference": 0.0225, "mean_absolute_difference_as_percent_of_the_mean_size": 0.2, "mean_absolute_difference_in_changes_between_members_as_percent_of_their_mean_size": 1.3}, "CCSD(T) against ωB97M-V": {"on_each_member's_sign": {"agree": 4, "disagree": 0}, "on_each_pair's_order": {"agree": 6, "disagree": 0}, "mean_difference": 0.168, "mean_absolute_difference_as_percent_of_the_mean_size": 1.2, "mean_absolute_difference_in_changes_between_members_as_percent_of_their_mean_size": 0.9}}}, {"quantity": "the threshold at 0 K of dissociative attachment, with the electron on what remains, in eV", "methods_and_checks": ["A threshold is the least energy that an electron has to bring for the parts at rest, with no barrier or resonance calculated, and a negative one means that the step gives out energy. Single points in PySCF, in a triple-zeta basis with diffuse functions (quadruple zeta for CCSD(T)), on ωB97X-D3(BJ) structures, with a shared spin–orbit shift and, unless the value is vertical, zero-point energy. A member may never have been made. Each ion has the lowest form that any start reached. Other isomers weren't searched for, and may lie lower. Thresholds of attachment aren't checked against measurements."], "members": [{"member": "e⁻ + SiMe3F → SiMe3⁻ + F", "ωB97M-V": 6.01, "PBE0-D3(BJ)": 5.89, "r²SCAN-D4": 6.03, "B2GP-PLYP-D3(BJ)": 6.04, "CCSD(T)": 5.98}, {"member": "e⁻ + SiMe2F2 → SiMe2F⁻ + F", "ωB97M-V": 5.82, "PBE0-D3(BJ)": 5.74, "r²SCAN-D4": 5.91, "B2GP-PLYP-D3(BJ)": 5.9, "CCSD(T)": 5.87}, {"member": "e⁻ + SiMeF3 → SiMeF2⁻ + F", "ωB97M-V": 5.36, "PBE0-D3(BJ)": 5.31, "r²SCAN-D4": 5.51, "B2GP-PLYP-D3(BJ)": 5.48, "CCSD(T)": 5.5}, {"member": "e⁻ + SiF4 → SiF3⁻ + F", "ωB97M-V": 4.47, "PBE0-D3(BJ)": 4.45, "r²SCAN-D4": 4.68, "B2GP-PLYP-D3(BJ)": 4.64, "CCSD(T)": 4.71}], "agreement": {"margin": 0.05, "all methods": {"on_each_member's_sign": {"agree": 4, "disagree": 0}, "on_each_pair's_order": {"agree": 6, "disagree": 0}}, "PBE0-D3(BJ) against ωB97M-V": {"on_each_member's_sign": {"agree": 4, "disagree": 0}, "on_each_pair's_order": {"agree": 6, "disagree": 0}, "mean_difference": -0.0675, "mean_absolute_difference_as_percent_of_the_mean_size": 1.2, "mean_absolute_difference_in_changes_between_members_as_percent_of_their_mean_size": 6.5}, "r²SCAN-D4 against ωB97M-V": {"on_each_member's_sign": {"agree": 4, "disagree": 0}, "on_each_pair's_order": {"agree": 6, "disagree": 0}, "mean_difference": 0.117, "mean_absolute_difference_as_percent_of_the_mean_size": 2.2, "mean_absolute_difference_in_changes_between_members_as_percent_of_their_mean_size": 12.4}, "B2GP-PLYP-D3(BJ) against ωB97M-V": {"on_each_member's_sign": {"agree": 4, "disagree": 0}, "on_each_pair's_order": {"agree": 6, "disagree": 0}, "mean_difference": 0.1, "mean_absolute_difference_as_percent_of_the_mean_size": 1.8, "mean_absolute_difference_in_changes_between_members_as_percent_of_their_mean_size": 9.1}, "CCSD(T) against ωB97M-V": {"on_each_member's_sign": {"agree": 4, "disagree": 0}, "on_each_pair's_order": {"agree": 6, "disagree": 0}, "mean_difference": 0.1, "mean_absolute_difference_as_percent_of_the_mean_size": 2.1, "mean_absolute_difference_in_changes_between_members_as_percent_of_their_mean_size": 17.7}}}]}